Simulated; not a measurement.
{"formula": "Ba3Tb2P4S16", "space_group": "Pbcn", "property": "relaxed structure and ground state", "method": {"name": "LAK", "program": "VASP 6.6.1", "in_general": "The crystal is relaxed with density functional theory in VASP, a plane-wave PAW code, using LAK, a meta-GGA functional, with spin. DFT starts from a learned potential's guess (PET-MAD or PET-OMat) where that lies near the starting structure, and from the starting structure too where the guess goes far. A few collinear magnetic orders are tried wherever a moment survives, and the relaxation keeps the starting symmetry unless such an order lowers it. All this is at 0 K, for perfectly ordered crystals, without zero-point energy, spin–orbit coupling, a Hubbard U or long-range dispersion forces. VASP gives the energies, forces and stresses, and our own optimiser moves the atoms and the cell, with the stress corrected for the finite cutoff.", "caveats": ["Holding 4f in the core can leave false steps in formation energy against La and Lu, which keep it in the valence. We haven't measured them in LAK. A frozen 4f shell overstates the lanthanides' contraction. In our r²SCAN tests against measured cells, insulators' volumes were typically 2% too large with Pr or Nd and 1 to 2% too small with Dy to Tm, against 0.5% too large with Y, La or Lu.", "Our PAW files hold the 4f electrons of Tb in the core, as those of a trivalent ion, so its 4f moments and levels are left out unless a method treats that shell by name."]}, "notes": ["Tb is calculated as trivalent, with its 4f electrons held in the core, so their moment and levels are left out.", "Holding 4f in the core can leave false steps in formation energy against La and Lu, which keep it in the valence. We haven't measured them in LAK. A frozen 4f shell overstates the lanthanides' contraction. In our r²SCAN tests against measured cells, insulators' volumes were typically 2% too large with Pr or Nd and 1 to 2% too small with Dy to Tm, against 0.5% too large with Y, La or Lu."], "values": {"volume_Å3_per_atom": 26.02, "density_g_per_cm3": 3.49, "formation_energy_eV_per_atom": -1.393, "band_gap_eV": 2.95, "least_direct_gap_eV": 2.96, "magnetic_order_without_4f_moments": "none"}, "structure": {"cell": {"a": 19.469, "b": 10.423, "c": 12.82}, "sites": [["Ba", "4c", 0, 0.1178, 0.25], ["Ba", "8d", 0.2266, 0.2112, 0.6092], ["Tb", "8d", 0.0742, 0.3711, 0.8879], ["P", "8d", 0.103, 0.4941, 0.1406], ["P", "8d", 0.1311, 0.0619, 0.951], ["S", "8d", 0.0181, 0.3875, 0.0997], ["S", "8d", 0.0333, 0.1183, 0.9143], ["S", "8d", 0.0692, 0.3232, 0.6696], ["S", "8d", 0.1464, 0.0688, 0.1102], ["S", "8d", 0.1498, 0.1146, 0.3941], ["S", "8d", 0.1514, 0.4323, 0.2688], ["S", "8d", 0.1673, 0.4961, 0.5166], ["S", "8d", 0.1915, 0.2056, 0.8863]], "relaxed_in": "LAK", "starting_structure": "a measured one from the Crystallography Open Database", "before_relaxation": {"space_group": "Pbcn", "cell": {"a": 19.113, "b": 10.261, "c": 12.616}, "sites": [["Ba", "4c", 0, 0.1196, 0.25], ["Ba", "8d", 0.2278, 0.2111, 0.6112], ["Tb", "8d", 0.0736, 0.3715, 0.887], ["P", "8d", 0.1027, 0.4954, 0.1397], ["P", "8d", 0.1312, 0.0609, 0.9514], ["S", "8d", 0.0163, 0.3868, 0.1001], ["S", "8d", 0.0316, 0.1175, 0.9142], ["S", "8d", 0.0695, 0.3189, 0.6675], ["S", "8d", 0.1469, 0.0689, 0.1127], ["S", "8d", 0.1503, 0.1181, 0.3945], ["S", "8d", 0.1528, 0.4327, 0.2698], ["S", "8d", 0.1684, 0.4938, 0.5139], ["S", "8d", 0.1929, 0.2058, 0.8854]]}}, "measured": ["The calculation began from the structure of COD 4000674 (Klawitter et al., Chemistry of Materials, 2005, doi:10.1021/cm051860n)."], "notes_on_the_results": {"notes": ["Relaxed Ba₃Tb₂P₄S₁₆: space group Pbcn, 100 atoms in the primitive cell, 26.02 Å³ per atom, 3.49 g/cm³", "Neighbours: Ba1 has 8 S at 3.30 to 3.45 Å [distorted BaS₈ cube]. Ba2 has 9 S at 3.27 to 3.62 Å. Tb has 8 S at 2.77 to 3.10 Å. P1 and P2 have 4 S at 2.00 to 2.08 Å. S1 and S3 have 1 P at 2.05 to 2.06 Å, 2 Tb at 2.84 to 3.10 Å and 1 Ba at 3.37 to 3.43 Å. S2 and S6 have 1 P at 2.00 to 2.05 Å, 1 Tb at 2.77 to 2.96 Å and 1 Ba at 3.30 to 3.47 Å. S4 has 1 P at 2.06 Å and 3 Ba (1 at 3.31, 1 at 3.37 and 1 at 3.41 Å). S5 has 1 P at 2.01 Å and 2 Ba at 3.30 and 3.45 Å. S7 and S8 have 1 P at 2.03 to 2.08 Å, 1 Tb at 2.82 to 2.86 Å and 2 Ba at 3.27 to 3.62 Å. The shortest Ba–P distance is 3.92 Å.", "Formation energy: −1.393 eV per atom, from bcc Ba (space group Im-3m), hcp Tb (space group P6_3/mmc, with weak ferromagnetic 5d moments in LAK), black P (space group Cmce; measured enthalpies usually start from red P or else from white P, which lies higher) and orthorhombic S₈ (space group Fddd).", "Magnetism: no moments survive from a start with parallel spins. Tb's 4f moment is left out, since its 4f electrons are held in the core.", "Band gap (LAK): 2.95 eV, indirect, from Γ to a point near k = (0, 0.38, 0.28). At their nearest, the two edges' k-points lie 0.27 Å⁻¹ apart. The least direct gap is 2.96 eV, at a point near k = (0, 0, 0.22). Here k is in the reciprocal axes of the conventional cell."]}, "run_times": {"this_calculation": ["The learned potential PET-OMat, first guess at the structure, which DFT may not use (100 atoms): 12 s on 4 vCPUs (Intel Xeon).", "VASP, LAK single point, 2 runs (100 atoms): 52 min (4 k-points, spin-polarised, light settings) and 1.9 h (12 k-points) on 16 vCPUs (AMD EPYC).", "The learned potential PET-OMat, finite-difference Hessian to precondition DFT's relaxation (100 atoms): 31 s on 4 vCPUs (AMD EPYC).", "VASP, LAK relaxation (100 atoms, 4 k-points, 4 steps): 62 min on 32 vCPUs (AMD EPYC).", "VASP, LAK single point with band energies (100 atoms, 4 k-points, bands at 57 k-points): 4.1 h on 16 vCPUs (Intel Xeon).", "Together these used 142 vCPU-hours."]}}